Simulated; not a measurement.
{"material": "amorphous Hf₅₃Ta₃₀Ti₁₇ oxide", "family": "amorphous high-κ oxides", "design": {"base": "Hf", "second": "Ta", "second_percent": 30, "third": "Ti", "third_percent": 17, "fourth": null, "fourth_percent": 0, "nitrogen": 0}, "nominal_atomic_percent": {"Hf": 16.83, "O": 68.25, "Ta": 9.52, "Ti": 5.4}, "method": "One cell of this glass, which learned potentials quenched from the melt and DFT then relaxed. One cell's values scatter about the glass's. Springs kept the hot anions from pairing. So fast a quench leaves more disorder than a real glass has, and the composition may really crystallise or unmix. VASP then calculated the cells in r²SCAN+rVV10 at one k-point, without spin. A cell counts as relaxed if no force is over 0.15 eV/Å. A learned potential proposes how the ions follow a strain or a field, and directions in which it slides are pinned. That can leave one cell's modulus a fifth too high. The moduli are Voigt's averages, an upper bound. Neighbours are counted within 1.32 times the cation's usual distance to its three nearest anions, and their means are over the cations. The mean bond length averages each kind of bond's median. The formation energy is from the elements' crystals and molecules, whose runs had their own cutoff and k-meshes, with no correction. The electrons' responses are plain r²SCAN's. The spectrum is of independent electrons on a finer mesh, with the empty bands raised by HSE06's shift. Tauc's line is fitted where α is 30,000 to 200,000 per cm, and no gap is given where it ends well below the cells' lowest transitions. The index is at 633 nm, from ε∞ in a finite field, with that spectrum's dispersion.", "check_against_measurements": {"summary": "Against measurements on dense films and bulk glasses of oxides and oxynitrides, this method's mean error, and its root-mean-square error in a change, were: density 1% low and 5% (45 cases); Young's modulus 18% low and 21% (29 cases); index 1% high and 3% (34 cases); dielectric constant κ 3% low and 37% (76 cases); Tauc gap 13% low and 23% (31 cases, and 1 with no value). Over amorphous materials of all sorts, they were 1% high and 2% for 50 bond lengths, and 1% high and 13% for 53 coordination numbers. No formation energy or thermal conductivity was compared.", "properties": {"density": {"bar": "met", "least_change_taken_as_resolved": "12%"}, "Young's modulus": {"bar": "missed, with an error in a change of 21% (23% among films), against a bar of 11% and 64% for predicting no change", "least_change_taken_as_resolved": "26%"}, "refractive index": {"bar": "missed, with an error in a change of 4.1% among films, against a bar of 3.5% and 19% for predicting no change", "least_change_taken_as_resolved": "7%"}, "dielectric constant κ": {"bar": "missed, with an error in a change of 37% (45% among films), against a bar of 15% and 90% for predicting no change", "least_change_taken_as_resolved": "57%"}, "Tauc gap": {"bar": "missed, with an error in a change of 23%, against a bar of 9% and 39% for predicting no change", "least_change_taken_as_resolved": "26%"}, "mean bond length": {"bar": "missed, with an error in a change of 2.7% among films, against a bar of 2% and 22% for predicting no change", "least_change_taken_as_resolved": "4%"}, "mean coordination number": {"bar": "missed, with an error in a change of 13% (15% among films), against a bar of 10% and 69% for predicting no change", "least_change_taken_as_resolved": "17%"}}}, "atoms_in_the_cell": {"Hf": 17, "O": 69, "Ta": 10, "Ti": 5}, "density_g_per_cm3": 7.973, "youngs_modulus_gpa": 123.236, "mean_coordination": 6.156, "mean_bond_length_angstrom": 2.051, "formation_energy_ev_per_atom": -3.418, "static_dielectric_constant": 20.649, "refractive_index": 2.129, "tauc_gap_ev": 4.483, "bulk_modulus_gpa": 111.847, "shear_modulus_gpa": 46.809, "electronic_dielectric_constant": 4.363, "hse06_gap_between_levels_at_gamma_ev": 4.628, "failures": [], "structure_from_the_learned_potential": {"cubic_cell_side_angstrom": 10.902, "positions_angstrom": {"Hf": [[7.091, 3.099, 3.052], [2.358, 5.364, 9.442], [5.548, 5.744, 0.677], [2.639, 7.83, 5.415], [8.593, 10.49, 3.304], [4.332, 2.844, 9.647], [8.801, 0.033, 7.265], [5.902, 8.935, 5.592], [5.809, 2.578, 6.632], [10.888, 9.475, 1.534], [10.754, 9.268, 5.358], [2.983, 10.653, 10.78], [2.035, 3.474, 6.623], [7.273, 8.494, 0.292], [4.91, 8.032, 8.651], [8.804, 1.083, 10.712], [4.034, 2.685, 3.74]], "O": [[6.657, 7.244, 1.815], [9.105, 10.695, 5.238], [6.468, 7.081, 4.782], [10.884, 10.443, 7.023], [1.758, 10.153, 9.348], [5.496, 4.829, 6.657], [5.94, 2.31, 4.625], [4.64, 1.441, 8.028], [5.233, 2.42, 2.045], [7.152, 0.931, 2.861], [2.209, 7.603, 3.286], [7.259, 10.533, 0.533], [4.206, 9.145, 4.397], [9.839, 5.311, 5.515], [3.217, 3.876, 8.339], [9.312, 8.037, 4.37], [3.03, 1.648, 10.604], [6.996, 9.375, 3.938], [4.487, 7.464, 6.375], [4.101, 4.635, 10.604], [3.262, 5.886, 4.712], [10.601, 1.023, 9.862], [4.149, 6.267, 1.939], [1.72, 5.485, 7.124], [10.497, 4.155, 7.586], [8.541, 5.905, 3.248], [1.8, 9.658, 4.802], [3.75, 2.943, 5.753], [10.063, 7.915, 7.194], [9.573, 1.891, 7.167], [7.734, 3.76, 6.673], [1.944, 10.022, 1.597], [8.566, 8.837, 1.99], [3.168, 0.888, 3.624], [1.371, 2.063, 7.786], [7.078, 5.127, 10.007], [8.705, 7.485, 10.243], [7.698, 9.013, 6.746], [2.924, 4.032, 2.888], [3.308, 7.025, 9.077], [7.947, 2.432, 1.093], [0.51, 3.095, 5.336], [6.857, 9.105, 9.19], [0.632, 5.207, 3.12], [8.803, 6.001, 7.938], [6.939, 4.564, 1.566], [10.659, 9.98, 3.447], [1.663, 8.427, 7.162], [0.585, 7.124, 5.303], [0.394, 6.347, 9.137], [8.743, 2.951, 4.189], [5.145, 9.698, 7.332], [4.531, 9.912, 9.712], [1.644, 6.031, 0.599], [9.694, 0.186, 1.413], [9.623, 5.23, 0.557], [10.663, 7.406, 1.972], [7.736, 0.657, 9.025], [0.15, 8.56, 10.594], [5.655, 1.329, 10.405], [0.987, 3.8, 9.934], [6.073, 3.424, 8.568], [5.622, 4.569, 3.826], [4.5, 10.487, 1.609], [6.527, 6.855, 8.021], [9.033, 3.025, 9.803], [6.764, 0.745, 6.835], [5.586, 7.449, 10.53], [9.383, 9.577, 8.767]], "Ta": [[10.777, 6.089, 7.128], [5.104, 5.772, 5.131], [10.888, 2.649, 8.927], [10.264, 6.352, 3.817], [8.316, 7.928, 8.258], [10.739, 6.695, 0.11], [9.595, 3.293, 5.843], [2.426, 5.87, 2.519], [5.893, 0.754, 1.339], [5.902, 0.103, 8.637]], "Ti": [[0.544, 9.288, 8.383], [7.676, 7.599, 3.288], [8.217, 4.161, 0.156], [7.057, 4.969, 8.032], [2.935, 10.071, 3.365]]}}, "structure_relaxed_by_dft": {"cubic_cell_side_angstrom": 10.882, "positions_angstrom": {"Hf": [[7.067, 3.097, 3.044], [2.375, 5.338, 9.507], [5.539, 5.745, 0.67], [2.614, 7.798, 5.471], [8.602, 10.491, 3.296], [4.312, 2.818, 9.63], [8.787, 0.044, 7.256], [5.898, 8.939, 5.575], [5.761, 2.578, 6.614], [10.855, 9.455, 1.524], [10.722, 9.255, 5.379], [3.003, 10.605, 10.797], [2.003, 3.468, 6.631], [7.258, 8.481, 0.275], [4.892, 8.01, 8.617], [8.775, 1.081, 10.695], [3.995, 2.638, 3.724]], "O": [[6.644, 7.232, 1.797], [9.108, 10.703, 5.23], [6.463, 7.088, 4.77], [10.855, 10.423, 7.044], [1.778, 10.144, 9.336], [5.5, 4.794, 6.619], [5.897, 2.313, 4.603], [4.612, 1.444, 8.001], [5.209, 2.409, 2.043], [7.139, 0.932, 2.859], [2.201, 7.685, 3.306], [7.261, 10.518, 0.514], [4.191, 9.116, 4.408], [9.845, 5.309, 5.511], [3.185, 3.874, 8.34], [9.284, 8.04, 4.343], [3.047, 1.621, 10.632], [6.996, 9.379, 3.926], [4.481, 7.432, 6.386], [4.096, 4.601, 10.61], [3.272, 5.93, 4.627], [10.569, 0.981, 9.83], [4.099, 6.364, 1.848], [1.769, 5.523, 6.978], [10.588, 4.152, 7.551], [8.504, 5.9, 3.249], [1.807, 9.646, 4.92], [3.713, 2.939, 5.734], [9.988, 7.904, 7.12], [9.572, 1.91, 7.176], [7.74, 3.76, 6.679], [1.935, 9.984, 1.597], [8.554, 8.829, 1.971], [3.139, 0.837, 3.592], [1.393, 2.018, 7.793], [7.058, 5.126, 9.991], [8.685, 7.457, 10.217], [7.676, 9.021, 6.725], [2.96, 4.061, 2.879], [3.301, 7.0, 9.078], [7.901, 2.426, 1.086], [0.515, 3.048, 5.302], [6.839, 9.089, 9.154], [0.639, 5.229, 3.1], [8.809, 5.97, 7.945], [6.914, 4.554, 1.556], [10.672, 9.932, 3.441], [1.589, 8.336, 7.221], [0.576, 7.138, 5.277], [0.418, 6.323, 9.114], [8.719, 2.943, 4.19], [5.115, 9.678, 7.307], [4.526, 9.879, 9.685], [1.634, 6.022, 0.615], [9.666, 0.195, 1.424], [9.611, 5.202, 0.562], [10.624, 7.39, 1.954], [7.721, 0.654, 8.997], [0.157, 8.547, 10.559], [5.665, 1.329, 10.363], [0.986, 3.777, 9.929], [6.045, 3.421, 8.551], [5.619, 4.576, 3.798], [4.531, 10.419, 1.572], [6.525, 6.836, 7.974], [9.02, 3.015, 9.784], [6.745, 0.753, 6.811], [5.597, 7.424, 10.474], [9.352, 9.546, 8.767]], "Ta": [[10.818, 6.117, 7.128], [5.111, 5.775, 5.112], [10.874, 2.619, 8.907], [10.235, 6.348, 3.812], [8.292, 7.898, 8.23], [10.718, 6.668, 0.113], [9.595, 3.304, 5.826], [2.455, 5.9, 2.576], [5.887, 0.752, 1.33], [5.883, 0.102, 8.616]], "Ti": [[0.523, 9.291, 8.437], [7.662, 7.607, 3.27], [8.192, 4.152, 0.153], [7.057, 4.953, 8.01], [2.863, 9.977, 3.403]]}}, "run_times": ["melt and quench on the learned potential PET-MAD-S 1.6 (with VASP's single points, to correct its pressure), 6 runs (97 to 104 atoms): 6,813 to 10,330 s each on 4 vCPUs (AMD EPYC, Intel Xeon).", "r²SCAN+rVV10 relaxation in VASP, 6 runs (97 to 104 atoms): 703 to 1,590 s each on 16 vCPUs (AMD EPYC).", "r²SCAN response to a field in VASP, 4 runs (97 to 104 atoms): 1,321 to 2,074 s each on 16 vCPUs (AMD EPYC, Intel Xeon).", "r²SCAN+rVV10 force constants in VASP, 4 runs (97 to 104 atoms): 611 to 1,271 s each on 16 vCPUs (AMD EPYC, Intel Xeon).", "r²SCAN+rVV10 elastic constants in VASP, 6 runs (97 to 104 atoms): 944 to 2,482 s each on 16 vCPUs (AMD EPYC, Intel Xeon).", "HSE06 levels in VASP, 4 runs (97 to 104 atoms): 312 to 400 s each on 16 vCPUs (AMD EPYC).", "r²SCAN optical spectrum in VASP, 4 runs (97 to 104 atoms): 595 to 2,404 s each on 16 vCPUs (AMD EPYC)."]}